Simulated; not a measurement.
{"material": "amorphous W₆₀B₄₀", "nominal_atomic_percent": {"B": 40.0, "W": 60.0}, "how_its_cells_were_made": "The learned potential PET-MAD-S 1.6 cooled 6 melts of about 100 atoms (starting temperature 4500 K) at 120 K/ps, with its pressure corrected to DFT's, to 45% of their starting temperature, and then to 300 K in a few ps. VASP, in r²SCAN at one k-point, without spin, then relaxed each glass's atoms and volume at 0 K. So fast a quench leaves more disorder than a real glass has, and the composition may really crystallise or unmix.", "cell": "Number 3 of 6. One cell's values scatter about the glass's.", "atoms_in_the_cell": {"B": 40, "W": 60}, "structure": {"method": "A learned potential's quench, relaxed in r²SCAN by VASP.", "cubic_cell_side_angstrom": 10.649, "positions_angstrom": {"B": [[2.04, 6.52, 10.46], [9.53, 8.23, 4.83], [3.38, 7.52, 3.24], [4.7, 9.46, 10.64], [9.85, 4.4, 6.39], [3.63, 9.81, 1.23], [9.09, 9.22, 9.33], [2.51, 2.82, 7.1], [4.27, 9.63, 8.95], [7.85, 3.17, 1.11], [6.65, 7.5, 8.03], [1.16, 9.86, 3.27], [0.15, 2.37, 8.93], [6.01, 6.31, 5.02], [9.43, 5.08, 7.97], [7.86, 0.65, 5.09], [6.75, 3.75, 7.41], [4.55, 10.53, 5.57], [9.3, 5.9, 2.3], [1.39, 10.17, 7.69], [6.44, 10.15, 5.43], [1.19, 2.43, 1.39], [0.07, 5.94, 8.97], [8.9, 0.91, 6.57], [7.48, 8.65, 1.63], [4.44, 2.87, 10.19], [8.92, 8.25, 0.19], [7.36, 1.47, 0.53], [0.09, 9.06, 0.26], [7.74, 10.22, 6.78], [6.84, 4.54, 0.61], [7.81, 8.97, 8.04], [3.99, 1.74, 3.1], [5.39, 6.21, 0.28], [4.95, 4.58, 3.04], [1.29, 6.04, 5.15], [5.83, 5.65, 1.95], [3.47, 4.27, 6.31], [3.35, 3.62, 0.61], [10.34, 2.21, 4.32]], "W": [[0.87, 8.12, 8.94], [6.82, 2.99, 9.62], [2.75, 3.66, 2.73], [10.01, 10.61, 4.42], [7.31, 4.37, 3.12], [8.71, 7.07, 8.79], [8.48, 2.84, 5.21], [10.61, 0.24, 9.25], [9.05, 4.6, 10.13], [7.42, 7.05, 3.44], [5.67, 9.42, 7.4], [3.06, 8.67, 7.27], [7.84, 0.44, 8.96], [1.12, 5.94, 2.8], [0.87, 4.14, 7.99], [6.39, 5.59, 9.1], [3.56, 4.97, 9.55], [9.93, 9.41, 6.91], [2.01, 8.27, 1.5], [0.53, 1.55, 6.66], [3.63, 2.13, 5.28], [3.5, 0.72, 7.55], [6.7, 8.73, 10.06], [0.69, 0.24, 1.4], [10.3, 3.63, 2.59], [8.3, 1.65, 2.74], [3.56, 5.84, 1.54], [8.89, 2.89, 7.89], [2.4, 10.07, 9.94], [1.22, 3.91, 5.26], [5.19, 8.04, 1.79], [3.85, 7.54, 9.72], [7.75, 5.37, 6.35], [10.42, 6.75, 6.73], [7.69, 6.55, 0.85], [9.94, 8.34, 2.52], [6.39, 1.49, 6.81], [5.97, 1.36, 4.06], [7.56, 8.0, 6.0], [3.47, 5.61, 4.55], [4.91, 6.33, 6.94], [9.67, 2.17, 0.25], [1.58, 1.52, 3.58], [4.64, 3.27, 7.92], [3.49, 10.08, 3.33], [3.27, 1.35, 1.11], [9.71, 5.84, 4.43], [2.05, 10.31, 5.53], [5.94, 10.61, 1.56], [5.69, 3.96, 5.31], [10.52, 6.7, 0.44], [1.17, 4.4, 0.22], [2.29, 6.22, 7.22], [1.32, 8.06, 4.51], [2.3, 2.24, 9.42], [5.54, 2.75, 1.59], [4.98, 8.3, 4.77], [7.56, 9.65, 3.58], [5.22, 0.82, 9.68], [8.74, 10.34, 0.85]]}}, "density": {"method": "The volume that VASP's r²SCAN gave after the learned potential's quench.", "known_error": "Against 31 measured amorphous metals it was 3% high on average, and its root-mean-square error in a change was 9%.", "g_per_cm3": 15.8}, "resistivity": {"method": "Calculated by the Kubo–Greenwood formula, in r²SCAN without spin, by our plane-wave PAW DFT code, at 500 eV on a shifted 3×3×3 mesh. The formula's delta function is broadened to a half-width of 0.1 eV at 1/e of its height. The conductivity is averaged over the axes. The structure is VASP's relaxed one, with no thermal motion, so the temperature enters only by the Fermi function. Spin–orbit coupling, localisation beyond the cell, and a real sample's impurities, voids and surfaces are left out.", "known_error": "It narrowly missed our bar on 93 measured amorphous metals with under 40% of Mn, Fe and Co. It was about 10% low on average, and the root-mean-square error of the logarithm was 26% (32% among films), against 53% for one constant. By a split made afterwards, the 71 that are based on transition metals give 21% against 28%, with 83% of clearly different pairs in the right order, where our bar is 85%. All ten that measure over 300 µΩ cm came out at 0.4 to 0.7 of that. Only one of the 93 held nitrogen, and none was a boride or phosphide of an early transition metal.", "cautions": ["Some of these results are doubtful; see the notes after them."], "at_300_k_microohm_cm": 145.0, "at_other_broadenings_microohm_cm": {"0.05 eV": 138.0, "0.2 eV": 154.0, "0.4 eV": 149.0}, "notes_on_the_results": {"cautions": ["In this cell, the program found no broadening at which the conductivity is level at 300 K.", "Among the checked alloys that were calculated at 100 to 200 µΩ cm, one constant did as well as this method (22%), so a small difference from another such alloy may not be real."]}}, "density_of_states": {"method": "Our sums over the same levels, in r²SCAN without spin, by our plane-wave PAW DFT code, each broadened by exp(−x²/s²) with s = 0.15 eV, and counting both spins.", "known_error": "It wasn't checked against measurements. A measured Sommerfeld coefficient is larger than the bare one, by the electrons' coupling to vibrations and spins.", "at_the_fermi_level_per_ev_and_atom": 0.41}, "run_times": ["r²SCAN ground state and Kubo–Greenwood sums in our DFT code (100 atoms): 105 s on 16 vCPUs (AMD EPYC)."]}